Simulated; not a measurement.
{"formula": "BaAuZn", "space_group": "Immm", "property": "relaxed structure and formation energy", "method": {"name": "r²SCAN", "program": "dft", "known_error": "On alloys and other crystals with few anions or none in our tests, it missed measured formation enthalpies by 0.05 eV per atom and volumes by 1.5% on average. Its competing phases and elements may have used any of our builds. Put on one zero, their energies agreed within 0.13 meV per atom in nine of ten, but about one magnetic run in fifty ended in another state."}, "notes": ["A learned potential took the relaxation's first steps, and DFT finished it. No distortion of lower symmetry was looked for, except any that an order of spins or orbitals brings, so the crystal may be unstable against one.", "The values with spin–orbit coupling rest on a further run, with no atom moved. All the others leave it out.", "The hull is built from a list of measured and predicted phases of these elements, in the same method. Most of those were relaxed by a learned potential and then loosely by DFT, which in a few left the potential's cell as it was.", "In our tests the cohesive energies of 22 transition metals missed by 0.4 eV per atom on average, and a compound carries its elements' errors in proportion.", "The states at the Fermi level are averaged over about 0.1 eV.", "The formation energy is relative to bcc Ba, fcc Au and hcp Zn."], "structure": {"cell": {"a": 4.581, "b": 8.203, "c": 8.937}, "sites": [["Ba", "4i", 0, 0, 0.259], ["Au", "4g", 0, 0.3179, 0], ["Zn", "4h", 0, 0.3403, 0.5]], "relaxed_in": "r²SCAN", "before_relaxation": {"source": "a calculated one from the Alexandria database", "space_group": "Immm", "cell": {"a": 4.669, "b": 8.31, "c": 8.896}, "sites": [["Ba", "4i", 0, 0, 0.2575], ["Au", "4g", 0, 0.3198, 0], ["Zn", "4h", 0, 0.3392, 0.5]]}}, "values": {"formation_energy_eV_per_atom": -0.568, "energy_above_hull_meV_per_atom": 21, "cohesive_energy_eV_per_atom": 2.88, "band_gap_eV": 0.0, "states_at_fermi_level_per_eV_per_atom": 0.58, "unenhanced_sommerfeld_coefficient_mJ_per_K2_per_mol_of_atoms": 1.36, "density_g_per_cm3": 7.91, "volume_Å3_per_atom": 27.98, "magnetic_order": "none", "formation_energy_with_spin_orbit_eV_per_atom": -0.571, "band_gap_with_spin_orbit_eV": 0.0, "states_at_fermi_level_with_spin_orbit_per_eV_per_atom": 0.54, "dimensions_of_bonding": 3, "is_polar": false, "nearest_neighbours_Å": {"Zn–Zn": 2.62, "Au–Zn": 2.63, "Ba–Au": 3.48}, "neighbours": {"Ba": "6 Au (4 at 3.48 and 2 at 3.49 Å) and 6 Zn (4 at 3.51 and 2 at 3.53 Å)", "Au": "2 Zn at 2.63 Å (121° apart), 1 Au at 2.99 Å and 6 Ba (4 at 3.48 and 2 at 3.49 Å)", "Zn": "1 Zn at 2.62 Å, 2 Au at 2.63 Å and 6 Ba (4 at 3.51 and 2 at 3.53 Å)"}, "lowest_mixture_of_other_formulas": [{"formula": "Ba3Au4Zn2", "space_group": "C2/m", "share_of_atoms": 0.429, "formation_energy_eV_per_atom": -0.676, "structure_is_from": "Alexandria"}, {"formula": "BaAu", "space_group": "Pnma", "share_of_atoms": 0.286, "formation_energy_eV_per_atom": -0.789, "structure_is_from": "the Materials Project"}, {"formula": "BaZn5", "space_group": "Cmcm", "share_of_atoms": 0.286, "formation_energy_eV_per_atom": -0.26, "structure_is_from": "the Materials Project"}], "energy_above_that_mixture_meV_per_atom": 21}, "notes_on_the_results": {"notes": ["Another structure of this formula, one from OQMD in space group P6_3/mmc, lies 20 meV per atom below the crystal. That structure has a formation energy of −0.588 eV per atom and 27.8 Å³ per atom, and is listed with 6 atoms in its primitive cell. On its own mesh of k-points, that structure's gap is zero in r²SCAN.", "No lower state came from starting with parallel or opposed spins."]}, "run_times": {"relaxation_and_ground_state": ["The learned potential PET-MAD, first guess at the structure, which DFT may not use (6 atoms): 13 s on 4 vCPUs (AMD EPYC).", "r²SCAN single point, 7 runs (6 atoms): from 15 s (72 k-points, spin-polarised) to 33 s (540 k-points) on 4 vCPUs (Intel Xeon), summing to 2.9 min.", "r²SCAN single point, 4 runs (12 atoms, 128 k-points, spin-polarised, light settings): 9 to 24 s each on 16 vCPUs, summing to 74 s.", "r²SCAN relaxation (6 atoms, 256 k-points, 5 steps): 9 s on 16 vCPUs (Intel Xeon).", "r²SCAN single point with band energies (6 atoms, 288 k-points, bands at 228 k-points): 15 s on 16 vCPUs (Intel Xeon).", "r²SCAN single point with density of states (6 atoms, 144 k-points, 1,152-point k-mesh for the density of states): 38 s on 4 vCPUs (Intel Xeon).", "r²SCAN+SOC single point with density of states (6 atoms, 144 k-points, 1,152-point k-mesh for the density of states): 11 s on 16 vCPUs (AMD EPYC).", "Together these used 44 vCPU-minutes."]}}